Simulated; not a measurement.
{"fragment": "Mo((CH3)3CN)(N(CH3)2)2", "formula": "MoC8H21N3", "face": "Mo₃Si(110)", "about": "Part of a network of reactions for the thermal atomic layer deposition of Mo3Si on itself. The slab was cut from the crystal at rev-vdW-DF2's lattice (a = 4.891 Å), and is 6.7 Å thick, with its lowest 44% of atoms held and Si outermost. In rev-vdW-DF2 it had the lowest surface energy of 15 endings of 5 low-index faces that aren't polar, each in its smallest cell, at chemical potentials midway between those of the film's equilibria with its two neighbouring solids. In rev-vdW-DF2's tests of this slab with Cl, CO and an adatom, a finer k-mesh than the energies' moved an energy of adsorption by up to 0.008 eV (0.5%), a wider cell (where the site was the same) by 0.005 eV (0.3%), and more held layers by 0.05 eV (3.1%), where the percentages are of those energies' mean size.", "method": "Plane-wave PAW DFT. rev-vdW-DF2 made the structures and vibrations, from starts that learned potentials proposed, and r²SCAN+rVV10, optB88-vdW and RPBE are single points on those structures. optB88-vdW is close kin to rev-vdW-DF2, so their agreement shows little, and RPBE has no dispersion, so it binds large fragments too weakly. A star marks what is adsorbed. Each fragment is alone in its cell on a clean face, where a film that grows is crowded and rough. Energies are electronic, with no zero-point energy unless they say so. The slab is Mo72Si36, with its lowest 48 atoms held, in a cell of 2.03 nm² by 25 Å, with a dipole correction. Its k-mesh is 2×2 shifted for structures and 2×2 shifted for energies, which are extrapolated from a Gaussian smearing of 0.2 eV. Each energy had a search for lower electronic states. rev-vdW-DF2's also tested for a magnet, and the other methods have spin only where it found one. Free molecules and solids were relaxed in rev-vdW-DF2 too, in cells and meshes of their own, and each method has one cutoff for them and the slab. Atoms count as bonded within 1.22 times the sum of their covalent radii plus 0.1 Å, and hollows of different stacking aren't told apart. Wavenumbers are with the slab held still, so by the reduced mass the stretch of a bond to one of its atoms is too low, by up to about half where that atom is much the lighter.", "search": "The learned potential PET-MAD relaxed 64 starts, which were made by docking it at random sites. It then tried 32 changes to the lowest. Another learned potential relaxed 96 more starts. DFT relaxed 4 of the proposed structures.", "known_errors": ["Against 9 binding energies of H, O and small molecules on Ru, Rh and Ir, derived from measurements, the mean absolute error was 0.33 eV (29% of the mean size) in rev-vdW-DF2, 0.49 (43%) in r²SCAN+rVV10, 0.33 (29%) in optB88-vdW and 0.29 (25%) in RPBE. In rev-vdW-DF2, all of them were too strong. RPBE's error is mostly that of NH₃ and two alkanes, which it binds too weakly or not at all. In rev-vdW-DF2, 7 differences between them of over 0.2 eV (0.61 on average) were 25% off, and 100% had the right sign. So rev-vdW-DF2 missed our pass mark (0.2 eV and 25%, with differences under 50% off and 85% right in sign). Trends between faces are barely tested. No measured case had a halogen, a precursor or a large ligand, or was on Mo or a compound.", "In all 26 whole reactions that were checked against tabulated enthalpies (of metal halides, carbonyls and RuO₄), all four methods put the way from the gaseous precursor to the film too far uphill, by a mean 1.6 to 1.9 eV a molecule (47% to 57% of the mean size). Their spread doesn't show this error, and how it's shared among the steps is unknown.", "A random 75 early fragments were searched again, about three times as hard and from another seed. In rev-vdW-DF2 that found a state over 0.1 eV lower (3% of a mean formation energy) in 6 of them, by at most 0.8 eV. The larger ones among them had had about 50 to 65 starts on PET-MAD, where later ones have 112."], "first_starts_that_became_something_else_on_PET-MAD": {"Mo((CH3)3CN)(N(CH3)2)* + N(CH3)2*": 1}, "formation_energy_eV": {"reaction": "Mo(solid) + 8 CH4(g) + 3 NH3(g) → Mo((CH3)3CN)(N(CH3)2)2* + 10 H2(g)", "rev-vdW-DF2": 4.82, "r²SCAN+rVV10": 5.61, "optB88-vdW": 4.52, "RPBE": 8.6, "range": "4.08 eV, 69% of their mean size (1.09 eV without RPBE)", "signs": "agree"}, "in_rev-vdW-DF2": {"bonded": "Mo to 3 Mo and 3 Si; N to 1 Si (×2)", "bonds_to_the_slab_Å": {"Mo1–Si(s)": [2.44, 3.06, 3.06], "Mo1–Mo(s)": [3.04, 3.14, 3.15], "N20–Si(s)": [1.88], "N29–Si(s)": [1.88]}, "own_bonds_Å": {"C2–C6": 1.54, "C6–C7": 1.54, "C6–C11": 1.54, "Mo1–N15": 1.77, "C6–N15": 1.45, "Mo1–N20": 2.25, "C16–N20": 1.48, "N20–C21": 1.48, "Mo1–N29": 2.25, "C25–N29": 1.48, "N29–C30": 1.48}, "bader_charge_e": -0.64, "bader_charges_e": {"Mo1": 1.22, "C2": 0.02, "C6": 0.38, "C7": 0.02, "C11": 0.03, "N15": -0.98, "C16": 0.29, "N20": -1.31, "C21": 0.29, "C25": 0.29, "N29": -1.31, "C30": 0.29}, "work_function_eV": {"clean": 4.7, "with_it": 3.83}, "d_band_centre_of_the_bonded_atoms_when_clean_eV": -0.36, "largest_move_of_a_slab_atom_Å": 0.15, "poses_and_their_eV_above_it_on_the_structures_mesh": [["Mo to 3 Mo and 3 Si; N to 1 Si (×2)", 0.0], ["Mo to 3 Mo and 3 Si; N to 1 Si (×3)", 0.04], ["Mo to 3 Mo and 3 Si; N to 1 Si (×2)", 0.21], ["Mo to 2 Mo and 2 Si; N to 1 Si; N to 1 Mo", 0.34]], "structure_Å": "Mo1 0.00 0.00 1.35; C2 3.15 -0.21 3.65; H3 3.92 0.09 4.38; H4 3.56 -0.06 2.64; H5 2.94 -1.28 3.79; C6 1.89 0.65 3.85; C7 2.28 2.14 3.71; H8 3.08 2.37 4.43; H9 1.44 2.80 3.91; H10 2.66 2.34 2.69; C11 1.27 0.39 5.23; H12 2.00 0.64 6.02; H13 0.99 -0.67 5.34; H14 0.37 1.01 5.38; N15 0.90 0.32 2.84; C16 -1.38 -2.38 2.81; H17 -1.19 -1.84 3.75; H18 -1.49 -3.46 3.03; H19 -2.32 -2.03 2.36; N20 -0.25 -2.17 1.88; C21 0.95 -2.79 2.48; H22 1.84 -2.57 1.87; H23 1.10 -2.38 3.50; H24 0.82 -3.88 2.54; C25 -1.01 2.77 2.49; H26 -0.18 3.15 1.88; H27 -1.79 3.54 2.54; H28 -0.65 2.55 3.50; N29 -1.56 1.53 1.88; C30 -2.57 0.99 2.81; H31 -2.09 0.69 3.75; H32 -3.34 1.76 3.03; H33 -3.08 0.12 2.36; Mo(s) -0.17 1.25 -1.53; Mo(s) 0.66 -1.08 -1.53; Mo(s) -2.16 -0.76 -0.65; Si(s) 1.95 0.69 0.05; Si(s) -0.61 -2.74 0.12; Si(s) -2.20 1.75 0.12"}, "run_times": ["a search for a fragment's poses with the learned potential PET-MAD (141 atoms): 613 s on 16 vCPUs (AMD EPYC).", "relaxations with a learned potential, and not DFT (141 atoms): 15 s on one shared H100.", "rev-vdW-DF2 relaxation of a slab, 5 runs (108 to 141 atoms): 55 to 2,613 s each on 16 vCPUs (AMD EPYC, Intel Xeon).", "rev-vdW-DF2 single point on a slab, with a search for lower electronic states, 4 runs (108 to 141 atoms): 33 to 1,344 s each on 16 vCPUs (AMD EPYC, Intel Xeon).", "r²SCAN+rVV10 single point on a slab, with a search for lower electronic states, 2 runs (108 to 141 atoms): 122 to 238 s each on 16 vCPUs (AMD EPYC).", "optB88-vdW single point on a slab, with a search for lower electronic states, 2 runs (108 to 141 atoms): 48 to 70 s each on 16 vCPUs (AMD EPYC).", "RPBE single point on a slab, with a search for lower electronic states, 2 runs (108 to 141 atoms): 31 to 80 s each on 16 vCPUs (AMD EPYC, Intel Xeon).", "rev-vdW-DF2 force constants of an adsorbate by finite differences in the DFT code, 6 runs (141 atoms): 928 to 1,951 s each on 16 vCPUs (AMD EPYC, Intel Xeon)."]}